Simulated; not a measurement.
{"formula": "CdZnSe2", "space_group": "P3m1", "property": "Seebeck coefficient against doping and temperature", "of": {"carriers": "electrons"}, "method": {"name": "Boltzmann equation at a constant relaxation time, on HSE06's bands with spin–orbit coupling, as our own script fitted them to its levels and r²SCAN's", "program": "The DFT code and BoltzTraP2 26.3.1", "known_error": "In our only tests with gaps over 1 eV in r²SCAN, on three oxides and TiCoSb, whose gaps reach 2.2 eV, it fell short of all 14 measured coefficients, typically by a third."}, "notes": ["BoltzTraP2 interpolated the bands from 122 k-points that symmetry leaves distinct, and misses further points near the edges by about 1 meV.", "Each mass is that of one parabolic band with as many electrons and the same conductivity or Seebeck coefficient.", "The values without an axis are for grains of all orientations side by side.", "While one sign of carrier conducts, the coefficient depends on how the relaxation time changes with energy, and not on its length. The second set of values has scattering in proportion to the density of states, which in doped crystals missed measurements by more, nearly always falling short, and sometimes had the wrong sign.", "The highest power factor is sought among the dopings of 10¹⁷ to 10²¹ per cm³ that give the coefficient the carriers' own sign, and leave the Fermi level within 0.5 eV of the gap.", "Doping only moves the Fermi level in the static crystal's bands, which is crude at 10²¹ per cm³. Phonon drag and polarons are left out, and whether the crystal can be so doped or so heated isn't calculated.", "The remaining notes are on the crystal's structure and ground state.", "The gap in r²SCAN+rVV10 is typically 20 to 30% too narrow, by our tests."], "caution": "Some of these results are doubtful; see the notes after them.", "values": {"net_doping_per_cm3": [1e+18, 1e+19, 1e+20, 1e+21], "seebeck_coefficient_microvolt_per_K": {"300 K": [-232, -81, -22, null], "600 K": [-321, -144, -43, null], "900 K": [-376, -190, -64, null]}, "seebeck_coefficient_with_scattering_by_density_of_states_microvolt_per_K": {"300 K": [-183, -49, -6, null], "600 K": [-267, -97, -13, null], "900 K": [-318, -135, -22, null]}, "seebeck_coefficient_by_axis_microvolt_per_K": {"a": {"300 K": [-232, -80, -22, null], "600 K": [-321, -143, -43, null], "900 K": [-376, -190, -64, null]}, "c": {"300 K": [-232, -81, -22, null], "600 K": [-321, -144, -43, null], "900 K": [-377, -191, -64, null]}}, "conductivity_over_relaxation_time_1e18_per_ohm_m_s": {"300 K": [0.21, 2.0, 14, null], "600 K": [0.2, 1.9, 14, null], "900 K": [0.19, 1.8, 14, null]}, "conductivity_over_relaxation_time_by_axis_1e18_per_ohm_m_s": {"a": {"300 K": [0.21, 1.9, 14, null], "600 K": [0.19, 1.8, 14, null], "900 K": [0.18, 1.7, 13, null]}, "c": {"300 K": [0.22, 2.1, 15, null], "600 K": [0.21, 2.0, 15, null], "900 K": [0.2, 1.9, 14, null]}}, "undoped_seebeck_coefficient_microvolt_per_K": {"900 K": -705}, "undoped_seebeck_coefficient_with_scattering_by_density_of_states_microvolt_per_K": {"900 K": -916}, "undoped_seebeck_coefficient_by_axis_microvolt_per_K": {"a": {"900 K": -644}, "c": {"900 K": -829}}, "undoped_conductivity_over_relaxation_time_1e18_per_ohm_m_s": {"900 K": 0.00016}, "undoped_conductivity_over_relaxation_time_by_axis_1e18_per_ohm_m_s": {"a": {"900 K": 0.00016}, "c": {"900 K": 0.00016}}, "undoped_carriers_of_each_sign_per_cm3": {"900 K": 760000000000000.0}, "fermi_level_above_the_conduction_band_bottom_eV": {"300 K": [0.0, 0.12, 0.49, null], "600 K": [-0.06, 0.1, 0.48, null], "900 K": [-0.14, 0.07, 0.47, null]}, "conductivity_mass_in_electron_masses": {"300 K": [0.13, 0.14, 0.2, null], "600 K": [0.14, 0.15, 0.2, null], "900 K": [0.15, 0.16, 0.21, null]}, "seebeck_mass_in_electron_masses": {"300 K": [0.13, 0.13, 0.15, null], "600 K": [0.13, 0.13, 0.16, null], "900 K": [0.13, 0.14, 0.16, null]}, "highest_power_factor_over_relaxation_time_1e10_W_per_m_K2_s": {"300 K": 1.4, "600 K": 3.9, "900 K": 7.0}, "doping_at_that_power_factor_per_cm3": {"300 K": 4e+18, "600 K": 1e+19, "900 K": 2e+19}, "seebeck_coefficient_at_that_power_factor_microvolt_per_K": {"300 K": -131, "600 K": -136, "900 K": -136}, "gap_of_these_bands_eV": 1.62}, "structure": {"cell": {"a": 4.13, "c": 6.857}, "sites": [["Cd", "1a", 0, 0, 0], ["Zn", "1b", "1/3", "2/3", 0.492], ["Se", "1a", 0, 0, 0.3836], ["Se", "1b", "1/3", "2/3", 0.8476]], "relaxed_in": "r²SCAN+rVV10", "starting_structure": "a calculated one from the Open Quantum Materials Database"}, "ground_state": {"method": "r²SCAN+rVV10", "program": "dft", "energy_above_hull_meV_per_atom": 29, "magnetic_order": "none"}, "notes_on_the_results": {"notes": ["The bands are r²SCAN's, corrected by a fit to HSE06's own levels at 48 k-points. Near the edges the fit misses a point that is left out of it by about 1 meV, on average.", "The bands have a gap of 1.62 eV, against a gap of 1.15 eV in r²SCAN with spin–orbit coupling.", "Within 0.3 eV of their bottom, the conduction bands have minima at Γ (one valley).", "The undoped values hang on the gap, and the coefficient above all on the assumption that electrons and holes have the same relaxation time. At 900 K they hold only for a perfect crystal, since a real one's defects can outnumber so few carriers. At 900 K the coefficient can be tens of μV/K off, since the sums count no state over 18 kT from the Fermi level. At 300 and 600 K the gap is too wide for the sums to give them.", "A null Seebeck coefficient at one doping is where the Fermi level would lie over 0.5 eV beyond the gap, which wasn't calculated.", "The remaining notes are on the crystal's structure and ground state.", "Another structure of this formula, one built by analogy in space group I-42d, lies 25 meV per atom below the crystal."]}, "run_times": {"this_property": ["r²SCAN single point, 2 runs (4 atoms): 5 s (144 k-points) and 8 s (450 k-points) on 4 vCPUs (AMD EPYC).", "r²SCAN single point with band energies, 2 runs (4 atoms, 144 k-points): 7 s (bands at 4 k-points) and 10 s (bands at 82 k-points) on 4 vCPUs (AMD EPYC).", "r²SCAN+SOC single point with band energies, 6 runs (4 atoms, 144 k-points): from 12 s (bands at 5 k-points) to 23 s (bands at 51 k-points) on 4 vCPUs (AMD EPYC), summing to 1.8 min.", "Gaussian-process model of a hybrid's correction to the bands, 3 runs: 2 s each on 4 vCPUs (AMD EPYC), summing to 6 s.", "HSE06+SOC single point with band energies, 2 runs (4 atoms, 75 k-points, light settings): 87 s (bands at 16 k-points) and 1.9 min (bands at 20 k-points) on 16 vCPUs (AMD EPYC).", "BoltzTraP2, band interpolation and Boltzmann transport (4 atoms, 10 bands, 122 irreducible k-points): 15 s on 4 vCPUs (AMD EPYC).", "BoltzTraP2, band interpolation and search for valleys (4 atoms, 10 bands, 122 irreducible k-points): 15 s on 4 vCPUs (AMD EPYC).", "Together these used 65 vCPU-minutes."]}}